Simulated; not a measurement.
{"formula": "Mg4TaPd15", "space_group": "P4/mmm", "property": "relaxed structure and formation energy", "method": {"name": "r²SCAN", "program": "dft", "known_error": "On alloys and other crystals with few anions or none in our tests, it missed measured formation enthalpies by 0.05 eV per atom and volumes by 1.5% on average. Its competing phases and elements may have used any of our builds. Put on one zero, their energies agreed within 0.13 meV per atom in nine of ten, but about one magnetic run in fifty ended in another state."}, "notes": ["A learned potential took the relaxation's first steps, and DFT finished it. No distortion of lower symmetry was looked for, except any that an order of spins or orbitals brings, so the crystal may be unstable against one.", "The values with spin–orbit coupling rest on a further run, with no atom moved. All the others leave it out.", "The hull is built from a list of measured and predicted phases of these elements, in the same method. Most of those were relaxed by a learned potential and then loosely by DFT, which in a few left the potential's cell as it was.", "In our tests the cohesive energies of 22 transition metals missed by 0.4 eV per atom on average, and a compound carries its elements' errors in proportion.", "The states at the Fermi level are averaged over about 0.1 eV.", "A label such as Mg1 counts that element's sites, in the structure's order.", "The formation energy is relative to hcp Mg, bcc Ta and fcc Pd (ferromagnetic in r²SCAN, unlike the real metal; the moments lower that metal by about 10 meV per Pd atom).", "Our list of phases has no other structure of this formula, so none was compared."], "structure": {"cell": {"a": 3.932, "c": 19.666}, "sites": [["Mg", "2g", 0, 0, 0.2011], ["Mg", "2g", 0, 0, 0.3994], ["Ta", "1a", 0, 0, 0], ["Pd", "1c", 0.5, 0.5, 0], ["Pd", "2e", 0, 0.5, 0.5], ["Pd", "2h", 0.5, 0.5, 0.1989], ["Pd", "2h", 0.5, 0.5, 0.4008], ["Pd", "4i", 0, 0.5, 0.0967], ["Pd", "4i", 0, 0.5, 0.3001]], "relaxed_in": "r²SCAN", "before_relaxation": {"source": "a calculated one from the Alexandria database", "space_group": "P4/mmm", "cell": {"a": 3.967, "c": 19.844}, "sites": [["Mg", "2g", 0, 0, 0.2006], ["Mg", "2g", 0, 0, 0.3993], ["Ta", "1a", 0, 0, 0], ["Pd", "1c", 0.5, 0.5, 0], ["Pd", "2e", 0, 0.5, 0.5], ["Pd", "2h", 0.5, 0.5, 0.1989], ["Pd", "2h", 0.5, 0.5, 0.4008], ["Pd", "4i", 0, 0.5, 0.0968], ["Pd", "4i", 0, 0.5, 0.3]]}}, "values": {"formation_energy_eV_per_atom": -0.49, "energy_above_hull_meV_per_atom": 16, "cohesive_energy_eV_per_atom": 4.3, "band_gap_eV": 0.0, "states_at_fermi_level_per_eV_per_atom": 0.73, "unenhanced_sommerfeld_coefficient_mJ_per_K2_per_mol_of_atoms": 1.73, "density_g_per_cm3": 10.24, "volume_Å3_per_atom": 15.2, "magnetic_order": "none", "formation_energy_with_spin_orbit_eV_per_atom": -0.487, "band_gap_with_spin_orbit_eV": 0.0, "states_at_fermi_level_with_spin_orbit_per_eV_per_atom": 0.73, "dimensions_of_bonding": 3, "is_polar": false, "nearest_neighbours_Å": {"Pd–Pd": 2.74, "Ta–Pd": 2.74, "Mg–Pd": 2.77}, "neighbours": {"Mg1 and Mg2": "12 Pd at 2.77 to 2.84 Å [cuboctahedron]", "Ta": "12 Pd (8 at 2.74 and 4 at 2.78 Å) [cuboctahedron]", "Pd1": "8 Pd at 2.74 Å and 4 Ta at 2.78 Å [cuboctahedron]", "Pd2, Pd4 and Pd6": "8 Pd at 2.77 to 2.80 Å and 4 Mg at 2.77 to 2.79 Å [cuboctahedron]", "Pd3": "4 Mg at 2.78 Å and 8 Pd (4 at 2.80 and 4 at 2.81 Å) [cuboctahedron]", "Pd5": "2 Ta at 2.74 Å, 8 Pd (2 at 2.74, 4 at 2.78 and 2 at 2.81 Å) and 2 Mg at 2.84 Å [cuboctahedron]"}, "shortest_distances_of_other_pairs_Å": {"Mg–Mg": 3.9, "Ta–Ta": 3.93, "Mg–Ta": 3.96}, "lowest_mixture_of_other_formulas": [{"formula": "MgPd3", "space_group": "I4/mmm", "share_of_atoms": 0.6, "formation_energy_eV_per_atom": -0.471, "structure_is_from": "the Materials Project"}, {"formula": "MgTaPd6", "space_group": "P4/mmm", "share_of_atoms": 0.4, "formation_energy_eV_per_atom": -0.558, "structure_is_by_analogy": true}], "energy_above_that_mixture_meV_per_atom": 16}, "notes_on_the_results": {"notes": ["No lower state came from starting with parallel or opposed spins."]}, "run_times": {"relaxation_and_ground_state": ["The learned potential PET-MAD, first guess at the structure, which DFT may not use (20 atoms): 21 s on 4 vCPUs (AMD EPYC).", "r²SCAN single point, 9 runs (20 atoms): from 10 s (100 k-points, light settings) to 36 s (100 k-points, spin-polarised, light settings) on 4 vCPUs (AMD EPYC), summing to 3.3 min.", "r²SCAN single point, 2 runs (20 atoms): 26 s (864 k-points) and 50 s (100 k-points, spin-polarised, light settings) on 16 vCPUs (Intel Xeon).", "r²SCAN relaxation, 2 runs (20 atoms): 22 s (128 k-points, 5 steps) and 37 s (864 k-points, 4 steps) on 16 vCPUs (Intel Xeon).", "r²SCAN single point with band energies (20 atoms, 144 k-points, bands at 96 k-points): 38 s on 16 vCPUs (Intel Xeon).", "r²SCAN single point with density of states (20 atoms, 98 k-points, 784-point k-mesh for the density of states): 12 s on 16 vCPUs (AMD EPYC).", "r²SCAN+SOC single point with density of states (20 atoms, 98 k-points, 784-point k-mesh for the density of states): 3.0 min on 16 vCPUs (Intel Xeon).", "Together these used 1.9 vCPU-hours."]}}